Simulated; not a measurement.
{"formula": "Mg2Te3O8", "space_group": "C2/c", "property": "electric field gradients and quadrupole couplings", "method": {"name": "r²SCAN", "program": "dft", "known_error": "In our tests on 74 crystals, 83 quadrupole couplings of various elements lay typically 10% from the measured ones, and within 25% four times in five, though small ones can be far off."}, "notes": ["The gradients are for atoms at rest. Vzz is the tensor's principal value of largest size. A coupling is the size of eQVzz/h, for the isotope's tabulated quadrupole moment Q (Stone, IAEA, INDC(NDS)-0833, 2021). A site's number counts its element's sites in the structure's order.", "Spin–orbit coupling is left out, which can move the gradients at and beside Te. In our tests it moved some heavy elements' by next to nothing, and Bi's in Bi₂Se₃ by over half.", "The remaining notes are on the crystal's structure and ground state.", "The gap in r²SCAN is typically 20 to 30% too narrow, by our tests."], "structure": {"cell": {"a": 12.641, "b": 5.231, "c": 11.616, "beta": 98.53}, "sites": [["Mg", "8f", 0.2322, 0.1918, 0.3527], ["Te", "4e", 0, 0.8406, 0.25], ["Te", "8f", 0.1366, 0.1881, 0.0567], ["O", "8f", 0.0804, 0.0661, 0.3528], ["O", "8f", 0.1143, 0.1334, 0.6361], ["O", "8f", 0.2005, 0.3545, 0.1926], ["O", "8f", 0.2369, 0.4916, 0.9733]], "relaxed_in": "r²SCAN", "starting_structure": "a calculated one from the Materials Project"}, "values": {"sites": {"Mg": {"Vzz_1e21_V_per_m2": -0.64, "asymmetry": 0.17, "Vzz_axis": "towards a neighbouring O", "isotope": "25Mg", "quadrupole_coupling_size_MHz": 3.09, "highest_NQR_line_MHz": 0.922}, "Te1": {"Vzz_1e21_V_per_m2": -53.9, "asymmetry": 0.68}, "Te2": {"Vzz_1e21_V_per_m2": -50.7, "asymmetry": 0.31}, "O1": {"Vzz_1e21_V_per_m2": 11.7, "asymmetry": 0.2, "isotope": "17O", "quadrupole_coupling_size_MHz": 7.27, "highest_NQR_line_MHz": 2.16}, "O2": {"Vzz_1e21_V_per_m2": 9.44, "asymmetry": 0.75, "isotope": "17O", "quadrupole_coupling_size_MHz": 5.84, "highest_NQR_line_MHz": 1.61}, "O3": {"Vzz_1e21_V_per_m2": 10.7, "asymmetry": 0.15, "isotope": "17O", "quadrupole_coupling_size_MHz": 6.61, "highest_NQR_line_MHz": 1.97}, "O4": {"Vzz_1e21_V_per_m2": 10.2, "asymmetry": 0.34, "isotope": "17O", "quadrupole_coupling_size_MHz": 6.29, "highest_NQR_line_MHz": 1.85}}}, "ground_state": {"method": "r²SCAN", "program": "dft", "energy_above_hull_meV_per_atom": 0, "magnetic_order": "none"}, "run_times": {"this_property": ["r²SCAN single point with electric field gradients (26 atoms, 98 k-points): 15 s on 16 vCPUs (Intel Xeon)."]}}